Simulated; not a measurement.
{"material": "A free film of antipolar orthorhombic (Pbca) ZrO2 with (100) faces, 6 layers of cations thick, at its crystal's own lattice, with 2 × (HCl taken up) on each face of the cell", "series": ["A free film of antipolar orthorhombic (Pbca) ZrO2 with (100) faces, 6 layers of cations thick, at its crystal's own lattice, with both faces ended alike. What changes is the ending.", "A free film of ZrO2 with faces that come from the fluorite cube's {100}, 6 layers of cations thick, at its crystal's own lattice, with 2 × (HCl taken up) on each face of the cell. What changes is the phase and its face.", "A free film of a compound in the phase antipolar orthorhombic (Pbca) with (100) faces, 6 layers of cations thick, at its crystal's own lattice, with 2 × (HCl taken up) on each face of the cell. What changes is the compound.", "A free film of antipolar orthorhombic (Pbca) ZrO2 with (100) faces, 6 layers of cations thick, at its crystal's own lattice, with n × (HCl taken up) on each face of the cell. What changes is the number n."], "method": "Plane-wave PAW DFT in VASP 6.6.1, with static nuclei and a 600 eV cutoff, on a neutral periodic film of Zr12O24Cl4H4 with 14 Å of vacuum and a dipole correction. It was cut from the crystal's r²SCAN+rVV10 structure (indexed on a cell of 10.068, 5.263 and 5.085 Å at 90.0°, 90.0° and 90.0°), with a face of 5.085 × 5.263 Å at 90.0°. Energies are on a 2×2 k-mesh that is shifted off Γ. Levels are on a 2×2 one with Γ, which can miss a band's edge, and so are HSE06's energies, as differences from r²SCAN+rVV10's. One-shot HSE06 is HSE06's energy and levels on r²SCAN+rVV10's orbitals, without self-consistency. There is no vibrational energy, substrate or electrode. The learned potential PET-MAD, with an electrostatic term of ours, relaxed 483 arrangements of a face on 1 cut of the crystal, with the inside held, and then 12 whole films. With its steps, r²SCAN+rVV10 relaxed 1 structure. No larger cell was searched, and no other phase unless the film fell into it. Every atom was free, with no symmetry. The other functionals' values are single points on that structure and on its crystal's. By our own marks, a film keeps its phase if at most a twentieth of its middle layers' bonds break, as few are new, and as vectors they lie within 0.35 Å of the crystal's on average. A bond that moves by over 1.2 Å counts as broken.", "known_errors": ["We have no measured energy for this sort of ending.", "The crystals' ionisation energies in HSE06, one-shot or self-consistent, against 9 from photoemission on oxides and GaN: 7% off on average (our mark is 10%), and 3 are too large in size; the changes between them are 71% off (mark 50%), and 24 of 27 go the right way. This missed our marks.", "A search with twice the effort, from another seed, found a lower form, by over 0.02 J/m², in 3 of 34 films with an ending or moved ions that keep their phase. The largest gain was 0.09 J/m², or 8% of their mean surface energy.", "The records give the forms so found, but a film with no such start may have missed as much.", "With hydrogen on the faces, the levels depend on which of several nearly tied arrangements is lowest. In 33 of our first 94 watered films with several forms, those within 0.1 eV of each other differed by over 0.5 eV in the vacuum's step, and by up to 1.9 eV, or 30% of an ionisation energy.", "In PBEsol, Quantum ESPRESSO's energies for each area differ from VASP's by 1.1% on average, in 82 of our bare films.", "On average over the 319 of our bare ZrO2 films that had both, one-shot HSE06 differs from self-consistent HSE06 by 0.2% in the energy for each area, +0.05 eV (+0.6%) in the ionisation energy and +0.12 eV (+2.4%) in the gap."], "doubts": ["Some of these results are doubtful; see the notes after them."], "thickness_at_the_crystal's_density_nm": 1.51, "r²SCAN+rVV10_phase": "Of the 40 bonds that its middle has as cut, it has broken 0, and it has made 0 new. As vectors they lie 0.01 Å from the crystal's. The coordination there is 6.8. So it keeps its phase.", "energies": {"about": "The film's energy over that of its crystal and the gases, for the area of its two faces, so it's their mean. The cell takes up 4 HCl, as free molecules at 0 K.", "surface_energy_J_per_m2": {"r²SCAN+rVV10": -0.285, "r²SCAN": -0.261, "PBEsol": -0.286, "LDA": -0.548, "one-shot HSE06": -0.172, "HSE06": -0.177}, "the_compound's_usual_phase": "monoclinic (P2₁/c)", "the_film's_energy_over_that_phase's_crystal_and_the_gases_meV_per_cation": {"r²SCAN+rVV10": -58.4, "r²SCAN": -32.8, "PBEsol": -38.7, "LDA": -126.2, "one-shot HSE06": 6.6, "HSE06": 5.9}, "its_own_crystal's_part_of_that_meV_per_cation": {"r²SCAN+rVV10": 21.0, "r²SCAN": 39.8, "PBEsol": 41.0, "LDA": 26.4, "one-shot HSE06": 54.5, "HSE06": 55.1}, "coverage": "7.47 × (HCl taken up) per nm²", "energy_of_the_change_from_the_bare_film_eV": {"for": "each (HCl taken up)", "r²SCAN+rVV10": -2.007, "r²SCAN": -1.786, "PBEsol": -1.68, "LDA": -2.086, "one-shot HSE06": -1.609, "HSE06": -1.611, "methods_agree_on_the_sign": "yes"}}, "r²SCAN+rVV10_stress": {"about": "The film's stress beyond its crystal's, as the mean of its two faces. It's positive where a face would shrink, and x is along the cell's first axis.", "surface_stress_N_per_m": {"xx": -1.65, "yy": -2.3, "xy": 0.01}}, "levels_eV": {"the_top's_vacuum_over_the_bottom's": {"r²SCAN+rVV10": 0.01, "r²SCAN": 0.01, "PBEsol": 0.0, "LDA": 0.0, "HSE06": 0.01}, "about_the_edges": "Against the vacuum beside each face. The film's own edges are its last filled and first empty levels, wherever in the film they lie. The crystal's edges are those of the bulk, placed by the mean potential at the middle layers' cations, so they leave out surface states and confinement.", "the_film's_own_edges": {"r²SCAN+rVV10": {"top": {"ionisation_energy": 8.09, "electron_affinity": 4.42}, "bottom": {"ionisation_energy": 8.09, "electron_affinity": 4.41}, "gap": 3.67}, "one-shot HSE06": {"top": {"ionisation_energy": 8.72, "electron_affinity": 3.95}, "bottom": {"ionisation_energy": 8.71, "electron_affinity": 3.95}, "gap": 4.76}, "HSE06": {"top": {"ionisation_energy": 8.67, "electron_affinity": 4.08}, "bottom": {"ionisation_energy": 8.67, "electron_affinity": 4.07}, "gap": 4.6}}, "the_crystal's_edges": {"r²SCAN+rVV10": {"top": {"ionisation_energy": 8.86, "electron_affinity": 4.5}, "bottom": {"ionisation_energy": 8.85, "electron_affinity": 4.5}, "gap": 4.35}, "one-shot HSE06": {"top": {"ionisation_energy": 9.61, "electron_affinity": 4.04}, "bottom": {"ionisation_energy": 9.61, "electron_affinity": 4.03}, "gap": 5.57}, "HSE06": {"top": {"ionisation_energy": 9.66, "electron_affinity": 4.17}, "bottom": {"ionisation_energy": 9.65, "electron_affinity": 4.17}, "gap": 5.48}}, "change_in_the_crystal's_ionisation_energy_from_the_bare_film_as_the_faces'_mean": {"r²SCAN+rVV10": 1.09, "one-shot HSE06": 1.09, "HSE06": 1.12, "methods_agree_on_the_sign": "yes"}}, "r²SCAN+rVV10_structure": {"about": "Coordinations are Hoppe's effective ones, with their weighted bond lengths. An anion's charge is Bader's, with its hydrogens'. A face's anions are those down to 1.2 Å under its outer layer of cations.", "space_group_within_0.05_A": "P2_1/c", "its_cut_leaves_two_like_faces": true, "the_crystal": {"coordination": 6.8, "bond_A": 2.151, "bader_charge_e": 2.68, "anions": ["8 O on 3 cations at 2.12 Å, -1.33 e", "8 O on 4 cations at 2.19 Å, -1.35 e"]}, "layers_of_cations_from_the_top": {"coordination": [6.7, 6.8, 6.8, 6.8, 6.8, 6.7], "bond_A": [2.226, 2.149, 2.15, 2.15, 2.149, 2.226], "bader_charge_e": [2.63, 2.68, 2.68, 2.68, 2.68, 2.63]}, "spacings_between_them_A": [2.311, 2.707, 2.325, 2.708, 2.311], "their_changes_from_the_crystal's_percent": [-0.6, -0.1, 0.0, -0.1, -0.6], "each_face's_anions_and_any_foreign_ones_inside": {"top": ["2 Cl on 1 cation at 2.41 Å, -0.63 e", "2 O on 4 cations at 2.18 Å, -1.34 e", "2 OH on 2 cations at 2.17 Å, -0.68 e"], "bottom": ["2 Cl on 1 cation at 2.41 Å, -0.63 e", "2 O on 4 cations at 2.18 Å, -1.34 e", "2 OH on 2 cations at 2.17 Å, -0.68 e"]}, "cell_A": [[5.085, 0.0, 0.0], [0.0, 5.263, 0.0], [0.0, 0.0, 31.0]], "fractional_positions": {"Cl": "0.1717 0.5569 0.7743; 0.6717 0.9355 0.7742; 0.8289 0.4360 0.2257; 0.3291 0.0574 0.2257", "H": "0.6923 0.4388 0.7533; 0.1927 0.0535 0.7532; 0.3083 0.5539 0.2467; 0.8086 0.9392 0.2466", "O": "0.6577 0.3996 0.7233; 0.1580 0.0935 0.7233; 0.4972 0.7641 0.6695; 0.9971 0.7295 0.6695; 0.9996 0.2522 0.6548; 0.4996 0.2415 0.6548; 0.8695 0.8722 0.5943; 0.3695 0.6216 0.5943; 0.8708 0.3722 0.5681; 0.3708 0.1215 0.5681; 0.0027 0.7582 0.5073; 0.5027 0.7357 0.5073; 0.9983 0.2357 0.4926; 0.4983 0.2582 0.4926; 0.1303 0.6215 0.4319; 0.6303 0.8723 0.4319; 0.6315 0.3723 0.4057; 0.1316 0.1216 0.4056; 0.5013 0.7524 0.3451; 0.0013 0.7417 0.3451; 0.5037 0.2297 0.3305; 0.0037 0.2643 0.3305; 0.3429 0.5938 0.2767; 0.8431 0.8999 0.2766", "Zr": "0.2560 0.4651 0.6994; 0.7560 0.0288 0.6994; 0.2458 0.9645 0.6248; 0.7458 0.5294 0.6248; 0.7471 0.0306 0.5375; 0.2471 0.4634 0.5375; 0.2539 0.9635 0.4625; 0.7540 0.5307 0.4625; 0.7551 0.0297 0.3751; 0.2551 0.4648 0.3751; 0.2449 0.9653 0.3006; 0.7449 0.5290 0.3006"}}, "notes_on_the_results": {"doubts": ["The bare film that its change counts from is only metastable, 0.33 J/m² over one that has left the phase, in r²SCAN+rVV10."]}, "run_times": ["a crystal's r²SCAN+rVV10 relaxation in VASP, with steps from PET-MAD, 2 runs (12 to 24 atoms): 274 to 554 s each on 16 vCPUs (AMD EPYC).", "a search of the faces with the learned potential PET-MAD, 5 runs (36 to 44 atoms): 117 to 404 s each on 16 vCPUs (AMD EPYC, Intel Xeon).", "a film's r²SCAN+rVV10 relaxation in VASP, with steps from PET-MAD, 5 runs (36 to 44 atoms): 351 to 1,278 s each on 16 vCPUs (AMD EPYC, Intel Xeon).", "relaxations with the learned potential PET-MAD, 7 runs (36 to 44 atoms): 35 to 71 s each on 8 vCPUs (AMD EPYC, Intel Xeon).", "a film's single points in VASP, in r²SCAN+rVV10, r²SCAN, PBEsol and the LDA, with Bader's charges by critic2, 2 runs (36 to 44 atoms): 702 to 1,004 s each on 16 vCPUs (AMD EPYC).", "a film's one-shot HSE06 single point in VASP, after one in r²SCAN+rVV10, 2 runs (36 to 44 atoms): 429 to 485 s each on 16 vCPUs (AMD EPYC).", "a film's HSE06 single point in VASP, after one in r²SCAN+rVV10, 2 runs (36 to 44 atoms): 2,006 to 2,869 s each on 32 vCPUs (AMD EPYC, Intel Xeon).", "a crystal's single points in VASP, in r²SCAN+rVV10, r²SCAN, PBEsol and the LDA, with Bader's charges by critic2 (24 atoms): 333 s on 8 vCPUs (AMD EPYC).", "a crystal's one-shot HSE06 single point in VASP, after one in r²SCAN+rVV10, 2 runs (24 atoms): 216 to 330 s each on 16 vCPUs (AMD EPYC).", "a crystal's HSE06 single point in VASP, after one in r²SCAN+rVV10, 3 runs (12 to 24 atoms): 1,148 to 4,087 s each on 32 vCPUs (AMD EPYC).", "a crystal's single points in VASP, in r²SCAN+rVV10, r²SCAN, PBEsol and the LDA, with Bader's charges by critic2, 2 runs (12 to 24 atoms): 179 to 523 s each on 16 vCPUs (AMD EPYC).", "a crystal's one-shot HSE06 single point in VASP, after one in r²SCAN+rVV10 (12 atoms): 197 s on 8 vCPUs (AMD EPYC).", "a molecule's r²SCAN+rVV10 relaxation in VASP, and its single points in the other functionals (2 atoms): 239 s on 16 vCPUs (AMD EPYC)."]}